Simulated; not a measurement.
{"formula": "ScIr3B4", "space_group": "P6_3/m", "property": "Seebeck coefficient against doping and temperature", "of": {"carriers": "holes"}, "method": {"name": "Boltzmann equation at a constant relaxation time, on HSE06's bands with spin–orbit coupling, as our own script fitted them to its levels and r²SCAN's", "program": "The DFT code and BoltzTraP2 26.3.1", "known_error": "In our tests on five undoped semimetals at 300 K, it had the wrong sign in two, and missed the measured coefficients by 8 to 79 μV/K, while it gave another, Fe₂VAl, a false gap of about 1 eV. In later tests with the DFT code on ScAs and WSi₂, whose bands overlap by over 1 eV, it had the right signs, and missed their small coefficients by up to 7 μV/K. Our only test on a doped crystal whose bands overlap by over 0.1 eV in r²SCAN was Cu₃SbSe₄, which is really a semiconductor, and there it missed measured coefficients by up to 370 μV/K."}, "notes": ["Each mass is that of one parabolic band with as many holes and the same conductivity or Seebeck coefficient. Those are of the holes alone, and count the undoped crystal's own among them.", "The values without an axis are for grains of all orientations side by side.", "While one sign of carrier conducts, the coefficient depends on how the relaxation time changes with energy, and not on its length. The second set of values has scattering in proportion to the density of states, which in doped crystals missed measurements by more, nearly always falling short, and sometimes had the wrong sign. Among undoped semimetals it had the measured sign in CoSi, NbP, NbAs, TaAs and ScAs, but on r²SCAN's bands not in Fe₂VAl.", "Doping only moves the Fermi level in the static crystal's bands, which is crude at 10²¹ per cm³. Phonon drag and polarons are left out, and whether the crystal can be so doped or so heated isn't calculated."], "caution": "Some of these results are doubtful; see the notes after them.", "structure": {"cell": {"a": 7.58, "c": 3.457}, "sites": [["Sc", "2c", "1/3", "2/3", 0.25], ["Ir", "6h", 0.3295, 0.0766, 0.25], ["B", "2b", 0, 0, 0], ["B", "6h", 0.4516, 0.4014, 0.25]], "relaxed_in": "r²SCAN", "starting_structure": "a measured one from the Crystallography Open Database"}, "values": {"net_doping_per_cm3": [1e+18, 1e+19, 1e+20, 1e+21], "seebeck_coefficient_microvolt_per_K": {"300 K": [32, 32, 30, 14], "600 K": [38, 38, 39, 26], "900 K": [30, 30, 32, 29]}, "seebeck_coefficient_with_scattering_by_density_of_states_microvolt_per_K": {"300 K": [24, 24, 24, 2], "600 K": [30, 30, 30, 4], "900 K": [29, 29, 27, 5]}, "seebeck_coefficient_by_axis_microvolt_per_K": {"a": {"300 K": [31, 31, 29, 15], "600 K": [45, 45, 44, 26], "900 K": [45, 45, 45, 29]}, "c": {"300 K": [34, 33, 31, 12], "600 K": [30, 30, 33, 26], "900 K": [12, 13, 17, 30]}}, "conductivity_over_relaxation_time_1e18_per_ohm_m_s": {"300 K": [51, 51, 55, 80], "600 K": [53, 53, 55, 77], "900 K": [57, 57, 58, 73]}, "conductivity_over_relaxation_time_by_axis_1e18_per_ohm_m_s": {"a": {"300 K": [43, 43, 45, 67], "600 K": [44, 44, 46, 64], "900 K": [45, 45, 47, 60]}, "c": {"300 K": [68, 68, 73, 100], "600 K": [72, 72, 75, 100], "900 K": [80, 81, 82, 99]}}, "undoped_seebeck_coefficient_microvolt_per_K": {"300 K": 32, "600 K": 38, "900 K": 30}, "undoped_seebeck_coefficient_with_scattering_by_density_of_states_microvolt_per_K": {"300 K": 24, "600 K": 30, "900 K": 29}, "undoped_seebeck_coefficient_by_axis_microvolt_per_K": {"a": {"300 K": 31, "600 K": 45, "900 K": 45}, "c": {"300 K": 34, "600 K": 30, "900 K": 12}}, "undoped_conductivity_over_relaxation_time_1e18_per_ohm_m_s": {"300 K": 51, "600 K": 53, "900 K": 57}, "undoped_conductivity_over_relaxation_time_by_axis_1e18_per_ohm_m_s": {"a": {"300 K": 43, "600 K": 44, "900 K": 45}, "c": {"300 K": 68, "600 K": 72, "900 K": 80}}, "undoped_carriers_of_each_sign_per_cm3": {"300 K": 3.3e+20, "600 K": 3.9e+20, "900 K": 5e+20}, "fermi_level_below_the_valence_band_top_eV": {"300 K": [0.14, 0.14, 0.16, 0.29], "600 K": [0.14, 0.14, 0.15, 0.28], "900 K": [0.14, 0.14, 0.15, 0.27]}, "conductivity_mass_in_electron_masses": {"300 K": [0.29, 0.29, 0.3, 0.42], "600 K": [0.33, 0.33, 0.34, 0.46], "900 K": [0.41, 0.41, 0.41, 0.53]}, "seebeck_mass_in_electron_masses": {"300 K": [1.2, 1.2, 1.2, 0.73], "600 K": [1.1, 1.1, 1.1, 0.77], "900 K": [0.97, 0.97, 0.95, 0.75]}, "highest_power_factor_over_relaxation_time_1e10_W_per_m_K2_s": {"300 K": 5.2, "600 K": 9.0, "900 K": 7.9}, "doping_at_that_power_factor_per_cm3": {"300 K": 1e+17, "600 K": 3e+20, "900 K": 5e+20}, "seebeck_coefficient_at_that_power_factor_microvolt_per_K": {"300 K": 32, "600 K": 39, "900 K": 35}, "overlap_of_these_bands_eV": 0.48}, "ground_state": {"method": "r²SCAN", "program": "dft", "energy_above_hull_meV_per_atom": 0, "magnetic_order": "none"}, "notes_on_the_results": {"notes": ["The bands are r²SCAN's, corrected by a fit to HSE06's own levels at 63 k-points. Near the edges the fit misses a point that is left out of it by about 19 meV, on average.", "The bands have an overlap of 0.48 eV, against an overlap of 0.42 eV in r²SCAN with spin–orbit coupling. A narrow gap or an overlap can change much with the method, and these results with it. HSE06 was made self-consistent on a thin k-mesh, which can widen a narrow gap by about 0.05 eV.", "Within 0.3 eV of their top, the valence bands have maxima at K (2 valleys), at a point near k = (0.33, 0.33, 0.16) (4 valleys, 0.03 eV lower) and at Γ (one valley, 0.20 eV lower). Here k is in the reciprocal axes of the conventional cell. Near the valence band's top the fit misses one of HSE06's own levels by 29 meV, so a valley there may be only the fit's, and the holes' masses and coefficients may be well off. Valleys with a barrier of under 15 meV between them count as one.", "BoltzTraP2 interpolated the bands from 677 k-points that symmetry leaves distinct, and misses further points in and around the overlap by about 2 meV.", "If the real crystal has a gap, even HSE06 may leave it too narrow or closed, since the structure was relaxed without one, which can move the bonds that set it.", "The undoped crystal's own electrons and holes change the coefficient by 10 μV/K or more up to 10²⁰ per cm³ at 300 K, up to 10²¹ at 600 K and up to 10²¹ at 900 K, and the second set's often at heavier doping and lower temperature too. Those values hang on the overlap, and on giving electrons and holes the same relaxation time.", "The undoped values hang on the overlap, and the coefficient above all on the assumption that electrons and holes have the same relaxation time.", "The highest power factor is sought among the dopings of 10¹⁷ to 10²¹ per cm³ that give the coefficient the carriers' own sign, and leave the Fermi level within 0.5 eV of the overlap. At 300 K it is still rising at one of those limits. At 300, 600 and 900 K its coefficient is under 100 μV/K in size, so the carriers' own conduction of heat would leave a poor thermoelectric."]}, "run_times": {"this_property": ["r²SCAN+SOC single point with band energies, 13 runs (16 atoms, 432 k-points): from 21 s (bands at 9 k-points) to 46 s (bands at 85 k-points) on 16 vCPUs (AMD EPYC), summing to 7.5 min.", "Gaussian-process model of a hybrid's correction to the bands, 5 runs: 2 s each on 4 vCPUs (Intel Xeon), summing to 10 s.", "HSE06+SOC single point with band energies, 8 runs (16 atoms, 45 k-points, light settings): from 4.3 min (bands at 6 k-points) to 8.5 min (bands at 9 k-points) on 16 vCPUs (AMD EPYC), summing to 44 min.", "BoltzTraP2, band interpolation and Boltzmann transport (16 atoms, 6 bands, 677 irreducible k-points): 28 s on 4 vCPUs (Intel Xeon).", "BoltzTraP2, band interpolation and search for valleys (16 atoms, 6 bands, 677 irreducible k-points): 24 s on 4 vCPUs (Intel Xeon).", "Together these used 14 vCPU-hours."]}}